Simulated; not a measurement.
{"material": "amorphous SiO₂/largely crystalline HfO₂ with an oxide layer of 75% Ta and 25% P", "family": "dipole layers between amorphous silica and largely crystalline hafnia", "design": {"dopant": "Ta", "codopant": "P", "share": 25}, "added_cations_1e14_per_cm2": {"P": 1.81, "Ta": 5.44}, "method": "Learned potentials made this structure. NEP89 quenched the two films, and PET-MAD relaxed them, and then, with every mass set to 25 u, melted the middle of the stack at 5000 K, held it at 3200 K for 4.5 ps, cooled it to 1400 K in 9 ps and then to 100 K, and relaxed it. r²SCAN at 500 eV (PAW, Γ point, dipole correction) then relaxed it for up to 12 steps, towards 0.12 eV/Å. Atoms tagged 0 stayed where the potentials put them, and those tagged 2 moved as one body. The undoped stacks' and crystalline oxides' values were calculated beforehand in the DFT code, with the same PAW files. A threshold shift is the vacuum step of a blank, which is the same stack with a layer of HfO₂, less this stack's. In trials with P alone, no chain of bonds joined the silica to the hafnia in 3 of 16 cells. The shift of such a cell is that of two separate faces with the oxide between them, and not of a bonded gate stack.", "check_against_measurements": "This method missed its check: for six elements, differences between mean shifts were 0.32 V off, where 0.25 was allowed and predicting no change gives 0.44. That supports a large change's direction, and not its size. The other quantities are unchecked.", "limits": "There is no silicon channel, gate metal or fixed charge, and the layer was put at the interface by hand. The potentials have no explicit long-range electrostatics. PET-MAD's energies favour large dipoles more than r²SCAN's do, so it probably exaggerates differences between layers. The slab's free faces can set its gap. The melt's height is fixed by an assumed volume for each oxide, which the added thickness mostly repeats.", "note": "This is one small glass. Its step scatters from glass to glass by 0.6 to 1.2 V, depending on the layer, so only the mean of many is a prediction. A state's shares are as the DFT code divides it among the atoms, and another division would give other shares.", "zero_of_the_shifts": "The blank only adds HfO₂ to HfO₂, which should shift nothing, yet its vacuum step lies 0.26 ± 0.05 V from that of the stack with no layer, for an unknown cause. So the zero of these shifts is unsure by about that much, and those from the blank were mostly more negative than the measured ones. This layer's mean shift is negative from the blank and positive from the stack with no layer, so the calculation doesn't show which way it moves a threshold.", "threshold_shift_of_all_cells_V": {"mean": -0.209, "standard_error": 0.077, "cells": 125, "mean_from_the_stack_with_no_layer": 0.042}, "r2SCAN": {"vacuum_step_hafnia_less_silica_eV": -1.167, "slab_gap_eV": 3.857, "highest_filled_state_shares": {"O": 0.93, "Si": 0.0, "Hf": 0.06, "Ta": 0.0, "P": 0.0}, "lowest_empty_state_shares": {"O": 0.33, "Si": 0.0, "Hf": 0.01, "Ta": 0.65, "P": 0.0}, "threshold_shift_V": -0.623, "largest_force_left_eV_per_angstrom": 0.41, "dopants": {"P": {"effective_coordination_number": 3.94, "oxygen_bond_angstrom": 1.532, "share_of_its_oxygens_on_Si": 0.0, "share_of_its_oxygens_on_Hf": 0.43}, "Ta": {"effective_coordination_number": 4.92, "oxygen_bond_angstrom": 1.94, "share_of_its_oxygens_on_Si": 0.14, "share_of_its_oxygens_on_Hf": 0.36}}, "Si_O_Si_bridges": 46, "oxygens_on_one_Si": 4, "O_O_bonds": 0}, "structure_from_the_learned_potentials": {"cell_angstrom": [10.5, 10.5, 30.0], "elements": "O O Si O Si O Si O O O O Si O Si O O Si O O O O O O Si O O O O Si O O O Si Si Si O O Si O O Si O Si O O Si Si O O Si O Si Si O Si Si O O O O O O O O O O O Si O O Si Si Hf O O Hf O Hf Hf O O O O O O Hf O Hf O O O O O Hf Hf O Hf Hf O O Hf Hf O O Hf Hf Hf O O Hf O Hf O O O O O O Hf Hf O O O Hf O Hf O O O O O O O O O O O O Hf O O O Hf Hf Ta O O O Ta O O Ta O O Ta Ta P O O O O O Ta O O O O P O O O O", "tags": "1110001100010010101011111100111101111010010011000101000010111001101101012222221122122222112122221221112112112121112222121212112111211111211211211111111111111111111111111111", "positions_angstrom": [[7.195, 2.984, 10.408], [3.909, 5.574, 9.978], [1.41, 7.953, 11.284], [10.055, 2.446, 9.024], [4.059, 4.326, 6.074], [10.076, 6.903, 7.866], [5.265, 6.282, 10.528], [7.876, 1.681, 12.492], [9.13, 8.247, 5.987], [6.52, 6.773, 7.829], [8.006, 0.011, 5.919], [3.855, 10.003, 11.751], [5.602, 4.932, 6.008], [1.937, 6.441, 5.766], [1.525, 7.371, 9.766], [5.473, 0.71, 6.657], [6.988, 5.936, 12.67], [7.048, 4.171, 8.061], [8.154, 6.894, 12.055], [9.766, 10.467, 7.772], [8.961, 0.522, 10.27], [5.486, 7.77, 9.888], [4.147, 0.42, 10.414], [3.199, 1.481, 9.571], [1.446, 4.417, 9.215], [10.341, 8.322, 11.332], [3.003, 5.303, 5.228], [2.064, 6.485, 7.391], [8.96, 0.607, 11.888], [7.235, 4.32, 12.633], [4.203, 0.259, 15.833], [7.184, 6.319, 14.243], [3.913, 1.186, 6.501], [8.726, 8.241, 11.355], [7.577, 4.312, 9.578], [4.209, 2.678, 14.592], [5.465, 6.292, 12.156], [9.46, 9.825, 6.282], [6.657, 5.499, 10.173], [7.665, 1.368, 8.114], [1.809, 9.397, 6.024], [8.108, 8.128, 9.839], [6.841, 5.403, 7.006], [6.835, 9.361, 8.033], [8.406, 9.601, 12.231], [0.023, 3.801, 9.767], [6.793, 7.977, 8.888], [0.389, 10.054, 5.498], [3.007, 0.001, 5.791], [3.907, 2.178, 13.12], [3.948, 2.685, 5.782], [3.104, 4.425, 9.11], [1.074, 7.456, 8.227], [0.328, 6.162, 5.461], [9.141, 1.09, 8.788], [9.542, 6.713, 6.339], [10.28, 6.275, 14.442], [3.537, 4.511, 7.555], [3.67, 3.028, 9.74], [5.27, 2.52, 12.247], [9.168, 4.723, 9.681], [3.166, 1.264, 7.946], [1.465, 8.93, 7.586], [0.304, 3.411, 11.314], [5.01, 9.188, 12.564], [2.218, 7.992, 5.262], [0.001, 1.049, 12.333], [6.856, 2.859, 12.001], [8.254, 5.712, 6.226], [1.755, 1.364, 10.337], [6.946, 0.243, 7.163], [1.133, 2.064, 11.696], [9.799, 8.804, 24.335], [2.795, 2.307, 22.766], [8.044, 4.711, 24.761], [8.048, 0.897, 23.246], [9.793, 2.309, 22.763], [4.546, 0.897, 23.249], [4.508, 10.435, 19.066], [7.979, 1.47, 20.899], [2.796, 7.555, 22.749], [1.047, 9.949, 24.767], [8.248, 9.043, 21.029], [8.05, 9.953, 24.767], [9.797, 5.028, 22.947], [6.298, 8.806, 24.339], [6.296, 10.282, 22.957], [1.049, 6.143, 23.229], [5.095, 8.975, 17.789], [6.694, 4.231, 19.944], [4.544, 9.952, 24.772], [2.724, 1.117, 19.017], [9.802, 7.555, 22.747], [2.798, 3.56, 24.347], [6.296, 3.564, 24.342], [8.045, 2.267, 24.718], [2.826, 2.29, 20.653], [9.795, 3.561, 24.345], [9.798, 10.282, 22.951], [9.034, 7.811, 16.311], [4.944, 2.11, 16.348], [0.671, 5.12, 19.33], [4.548, 2.265, 24.723], [1.058, 1.051, 21.147], [6.453, 7.933, 20.751], [1.047, 0.896, 23.245], [9.925, 2.446, 20.669], [0.989, 6.285, 21.074], [1.047, 7.507, 24.705], [7.928, 5.418, 19.052], [1.047, 4.705, 24.763], [9.796, 7.777, 20.603], [3.728, 3.593, 17.108], [1.228, 7.421, 16.413], [6.297, 5.028, 22.941], [8.05, 7.513, 24.7], [6.292, 2.308, 22.762], [2.799, 5.025, 22.949], [2.706, 7.445, 20.508], [8.048, 6.146, 23.227], [2.515, 6.098, 18.923], [4.548, 4.71, 24.763], [8.005, 6.485, 21.041], [2.797, 8.804, 24.337], [1.045, 8.782, 20.793], [8.25, 10.413, 19.485], [1.043, 2.262, 24.72], [4.601, 6.995, 21.027], [5.948, 8.358, 15.384], [5.479, 1.696, 18.513], [6.299, 7.558, 22.748], [3.28, 8.262, 14.59], [6.589, 3.302, 16.163], [1.251, 3.486, 20.354], [4.282, 3.564, 20.649], [4.435, 6.353, 17.043], [4.551, 7.512, 24.7], [3.021, 9.104, 19.451], [5.953, 2.558, 20.454], [2.797, 10.28, 22.953], [9.736, 6.51, 18.975], [4.489, 0.956, 21.052], [4.548, 6.144, 23.228], [1.109, 10.264, 19.34], [0.113, 8.967, 16.166], [7.723, 0.01, 17.524], [6.672, 0.72, 15.377], [2.429, 2.609, 12.549], [2.799, 5.181, 17.037], [0.746, 8.884, 14.424], [7.388, 6.009, 16.95], [4.652, 9.432, 14.54], [6.668, 7.153, 18.926], [8.384, 3.71, 17.89], [8.64, 6.217, 15.395], [1.594, 7.057, 14.457], [7.987, 0.504, 16.095], [2.501, 9.165, 11.44], [9.088, 10.209, 15.438], [9.772, 9.156, 19.042], [2.545, 5.545, 15.182], [8.704, 1.937, 16.212], [5.865, 7.449, 17.115], [1.09, 4.528, 17.469], [9.925, 1.154, 19.175], [1.738, 6.945, 12.513], [3.667, 0.528, 13.086], [8.075, 3.346, 16.473], [8.849, 4.262, 15.516], [1.041, 10.089, 17.306], [9.406, 4.24, 20.073], [6.22, 9.793, 19.94]]}, "structure_after_r2SCAN": {"cell_angstrom": [10.5, 10.5, 30.0], "elements": "O O Si O Si O Si O O O O Si O Si O O Si O O O O O O Si O O O O Si O O O Si Si Si O O Si O O Si O Si O O Si Si O O Si O Si Si O Si Si O O O O O O O O O O O Si O O Si Si Hf O O Hf O Hf Hf O O O O O O Hf O Hf O O O O O Hf Hf O Hf Hf O O Hf Hf O O Hf Hf Hf O O Hf O Hf O O O O O O Hf Hf O O O Hf O Hf O O O O O O O O O O O O Hf O O O Hf Hf Ta O O O Ta O O Ta O O Ta Ta P O O O O O Ta O O O O P O O O O", "tags": "1110001100010010101011111100111101111010010011000101000010111001101101012222221122122222112122221221112112112121112222121212112111211111211211211111111111111111111111111111", "positions_angstrom": [[7.032, 2.953, 10.393], [3.87, 5.569, 9.959], [1.318, 7.916, 11.257], [10.055, 2.446, 9.024], [4.059, 4.326, 6.074], [10.076, 6.903, 7.866], [5.225, 6.277, 10.513], [7.802, 1.648, 12.462], [9.13, 8.247, 5.987], [6.52, 6.773, 7.829], [8.006, 0.011, 5.919], [3.725, 9.942, 11.822], [5.602, 4.932, 6.008], [1.937, 6.441, 5.766], [1.516, 7.377, 9.751], [5.473, 0.71, 6.657], [6.922, 5.89, 12.66], [7.048, 4.171, 8.061], [8.068, 6.878, 12.07], [9.766, 10.467, 7.772], [8.921, 0.511, 10.256], [5.471, 7.767, 9.878], [4.04, 0.375, 10.487], [3.14, 1.445, 9.582], [1.404, 4.427, 9.218], [10.262, 8.278, 11.318], [3.003, 5.303, 5.228], [2.064, 6.485, 7.391], [8.886, 0.577, 11.868], [7.162, 4.276, 12.575], [3.814, 0.018, 16.108], [7.124, 6.162, 14.25], [3.913, 1.186, 6.501], [8.655, 8.208, 11.369], [7.509, 4.279, 9.598], [3.835, 2.559, 14.675], [5.405, 6.256, 12.142], [9.46, 9.825, 6.282], [6.613, 5.494, 10.16], [7.665, 1.368, 8.114], [1.809, 9.397, 6.024], [8.096, 8.101, 9.837], [6.841, 5.403, 7.006], [6.835, 9.361, 8.033], [8.324, 9.579, 12.21], [-0.016, 3.801, 9.783], [6.793, 7.977, 8.888], [0.389, 10.054, 5.498], [3.007, 0.001, 5.791], [3.781, 2.098, 13.166], [3.948, 2.685, 5.782], [3.066, 4.41, 9.108], [1.074, 7.456, 8.227], [0.328, 6.162, 5.461], [9.141, 1.09, 8.788], [9.542, 6.713, 6.339], [10.021, 5.867, 14.416], [3.537, 4.511, 7.555], [3.594, 3.003, 9.756], [5.191, 2.462, 12.379], [9.098, 4.679, 9.736], [3.166, 1.264, 7.946], [1.465, 8.93, 7.586], [0.254, 3.371, 11.315], [4.786, 9.028, 12.656], [2.218, 7.992, 5.262], [-0.07, 0.993, 12.316], [6.752, 2.807, 12.001], [8.254, 5.712, 6.226], [1.662, 1.314, 10.279], [6.946, 0.243, 7.163], [1.055, 2.0, 11.656], [8.99, 8.328, 24.163], [1.986, 1.83, 22.594], [7.235, 4.234, 24.59], [7.238, 0.42, 23.075], [8.984, 1.833, 22.591], [3.737, 0.42, 23.078], [3.739, 9.878, 18.6], [7.189, 0.963, 20.735], [1.986, 7.078, 22.578], [0.238, 9.472, 24.595], [7.401, 8.566, 20.833], [7.241, 9.477, 24.596], [8.988, 4.551, 22.775], [5.488, 8.329, 24.167], [5.486, 9.805, 22.786], [0.239, 5.666, 23.058], [4.248, 8.24, 17.545], [5.925, 3.611, 19.55], [3.734, 9.476, 24.6], [1.987, 0.628, 18.828], [8.993, 7.079, 22.575], [1.988, 3.084, 24.176], [5.487, 3.087, 24.171], [7.236, 1.791, 24.547], [2.084, 1.807, 20.472], [8.986, 3.085, 24.173], [8.989, 9.805, 22.779], [8.859, 7.088, 16.493], [4.097, 2.001, 16.554], [-0.089, 4.666, 19.167], [3.739, 1.789, 24.551], [0.275, 0.595, 20.973], [5.627, 7.441, 20.556], [0.238, 0.419, 23.073], [9.14, 1.967, 20.478], [0.226, 5.799, 20.904], [0.238, 7.03, 24.534], [7.2, 4.88, 18.896], [0.238, 4.228, 24.591], [8.987, 7.311, 20.452], [2.674, 3.274, 17.142], [1.104, 7.036, 16.32], [5.488, 4.552, 22.77], [7.24, 7.036, 24.529], [5.483, 1.831, 22.591], [1.99, 4.549, 22.777], [1.932, 7.003, 20.377], [7.238, 5.669, 23.056], [1.744, 5.701, 18.762], [3.739, 4.233, 24.592], [7.181, 5.993, 20.88], [1.987, 8.327, 24.166], [0.256, 8.311, 20.65], [7.44, 9.928, 19.298], [0.233, 1.786, 24.548], [3.805, 6.486, 20.872], [5.518, 7.899, 15.319], [4.704, 1.258, 18.469], [5.49, 7.082, 22.577], [2.941, 8.118, 14.52], [5.984, 2.7, 16.267], [0.474, 2.937, 19.991], [3.508, 3.113, 20.518], [3.899, 5.639, 16.794], [3.741, 7.035, 24.529], [2.296, 8.668, 19.361], [5.155, 2.053, 20.376], [1.988, 9.803, 22.782], [8.972, 6.039, 18.888], [3.702, 0.506, 20.915], [3.738, 5.668, 23.056], [0.349, 9.815, 19.246], [-0.324, 8.412, 16.092], [6.867, -0.479, 17.296], [6.245, -0.098, 14.884], [2.363, 2.518, 12.476], [1.944, 4.992, 16.846], [0.276, 8.461, 14.327], [6.87, 5.516, 16.819], [4.423, 9.254, 14.635], [5.911, 6.592, 18.772], [7.991, 3.191, 17.706], [8.461, 5.603, 15.404], [1.403, 6.814, 14.278], [7.371, -0.132, 15.891], [2.343, 9.152, 11.508], [8.565, 9.526, 15.504], [8.997, 8.707, 18.904], [2.085, 5.165, 14.915], [8.031, 1.329, 15.983], [5.261, 6.804, 16.928], [0.136, 4.489, 17.125], [9.12, 0.672, 18.994], [1.616, 6.779, 12.37], [3.563, 0.45, 13.156], [7.493, 2.766, 16.354], [8.149, 3.639, 15.272], [0.458, 9.614, 17.22], [8.65, 3.801, 20.013], [5.382, 9.275, 19.635]]}, "run_times": ["melt and quench of 2 cells with the learned potential PET-MAD, 64 runs (172 atoms): 3,131 to 8,071 s each on 4 vCPUs (AMD EPYC).", "r²SCAN relaxation, 128 runs (172 atoms): 114 to 1,486 s each on 16 vCPUs (AMD EPYC, Intel Xeon).", "HSE06 single point, 4 runs (172 atoms): 612 to 1,026 s each on 16 vCPUs (AMD EPYC, Intel Xeon)."]}